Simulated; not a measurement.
{"material": "Hf0.5Zr0.5O2 with N on 1.56% of the anion sites and F on 1.56% of the anion sites, stress-free", "wanted": "its permittivity, stiffness and piezoelectric constants", "series": ["Fluorite oxides with 1 N on anion sites and 1 F on anion sites, in a cell of 32 formula units, stress-free: the host changes", "Hf0.5Zr0.5O2 with 1 N on anion sites and 1 X on anion sites, in a cell of 32 formula units, stress-free: the element X changes", "Hf0.5Zr0.5O2 with n N on anion sites and n F on anion sites, in a cell of 32 formula units, stress-free: the number n changes"], "method": "Plane-wave PAW DFT in our DFT code, at 0 K, in a neutral periodic cell of 32 formula units, Hf16Zr16O62NF, with a smooth cutoff centred at 570 eV (510 in HSE06). Structures were searched with the learned potential PET-MAD, and relaxed on the forces of r²SCAN+rVV10. The cations are in one fixed quasi-random arrangement. Vacancies and guest anions are on the lowest sites that a search of each stress-free phase found. The search for the tetragonal phase leans against forms in which Hf and Zr lose their eighth bond, so such a form can lie lower. The cell's edges are relaxed and its angles held, but for the monoclinic one. Values in r²SCAN, PBEsol, LDA and HSE06 are each relaxed again in that functional, on its own lattice. Gaps are between the last filled and the first empty level on four k-points that include Γ, after a search for lower electronic states. Optical permittivities and Born charges are by perturbation theory, on k-points that our DFT code refines. The ions' harmonic response, the stiffness and the Berry phases are by finite differences on the k-point (¼, ¼, ¼), and in HSE06 on those four points.", "definitions": "Permittivities are relative and at fixed strain, stiffnesses are at fixed field, and piezoelectric constants are the proper ones. All are those of one domain, with no part from moving walls, hopping defects or a change of phase. Axes 1, 2 and 3 are x, y and z, which lie along or near each cell's a, b and c. In the polar phase a is the long axis, and c points along the polarisation as counted from the fluorite structure. The tetragonal phase has a cell like the fluorite's, and its fourfold axis is that of its largest shift, which is usually a. d33f is along c, with the plane across it clamped. A mean is a third of the trace. The effective polar frequency is that at which one vibration with all the Born charges' strength would give the ions' part of the permittivity. The shifts are means along axis 3, for a field or a strain along it, and linearity is tested only there. Coordinations are Hoppe's effective ones.", "known_errors": ["Mean errors of r²SCAN+rVV10 against measurements at room temperature, with marks that were set beforehand: monoclinic and polar fluorites' static permittivity, 17% on 4 values (mark 25%); bulk yttria-stabilised zirconia's static permittivity, 21% on 4 values (mark 20%) and 44% on 1 change with doping, which misses; doped tetragonal and cubic films' static permittivity, 41% on 6 values (mark 25%), which misses; yttria-stabilised zirconia's optical permittivity, 9% on 1 value (mark 10%).", "For HfO2 and its alloys alone, the sizes were off by these amounts: static permittivity −31 to +145% (8 values).", "For ZrO2 and its alloys alone, the sizes were off by these amounts: static permittivity −11 to +27% (6 values); optical permittivity +9% (1 value).", "Laboratories differ by up to about half on these permittivities. Stiffnesses, piezoelectric constants, strained films and uncompensated vacancies weren't checked against measurements.", "Against denser k-meshes, in one or two doped cells, the semilocal permittivities, stiffnesses and e33 moved by 0.2% at most, and the shears' e by under 2%, but the one k-point splits tetragonal HfO2's two equal principal values by up to 6%.", "In 16 polar cells VASP, along our DFT code's patterns of shifts, differed on average by 2.9% in the ions' part of ε33, 3.7% in e33 and 0.6% in C33.", "In 3 doped hafnias, the standard deviation between two or three quasi-random arrangements was 0 to 2% in the monoclinic phase's mean static permittivity, 1 to 5% in the polar one's, 18 to 39% in the tetragonal one's and 7 to 43% in e33.", "In 5 doped zirconias, the standard deviation between two or three quasi-random arrangements was 0 to 1% in the monoclinic phase's mean static permittivity, 1 to 10% in the polar one's, 2 to 7% in the tetragonal one's and 3 to 32% in e33."], "doubts": ["Some of these results are doubtful; see the notes after them."], "phases": {"polar orthorhombic (Pca2₁)": {"mean_static_permittivity": {"r²SCAN+rVV10": 22.6, "r²SCAN": 23.4, "PBEsol": 24.0, "LDA": 22.5, "HSE06": 22.4}, "static_permittivity_11_22_33": {"r²SCAN+rVV10": [19.9, 24.1, 23.8], "r²SCAN": [20.4, 25.0, 24.6], "PBEsol": [21.2, 26.0, 24.7], "LDA": [20.0, 24.5, 23.1], "HSE06": [19.6, 23.9, 23.8]}, "mean_optical_permittivity": {"r²SCAN+rVV10": 4.91, "r²SCAN": 4.89, "PBEsol": 5.34, "LDA": 5.35, "HSE06": 4.57}, "e33_C_per_m2": {"r²SCAN+rVV10": -1.38, "r²SCAN": -1.24, "PBEsol": -1.3, "LDA": -1.46, "HSE06": -1.22}, "e31_C_per_m2": {"r²SCAN+rVV10": -1.55, "r²SCAN": -1.81, "PBEsol": -1.49, "LDA": -1.18, "HSE06": -1.87}, "e32_C_per_m2": {"r²SCAN+rVV10": -1.59, "r²SCAN": -1.6, "PBEsol": -1.53, "LDA": -1.47, "HSE06": -1.53}, "e15_C_per_m2": {"r²SCAN+rVV10": -0.24, "r²SCAN": -0.3, "PBEsol": -0.24, "LDA": -0.17, "HSE06": -0.31}, "e24_C_per_m2": {"r²SCAN+rVV10": 0.65, "r²SCAN": 0.65, "PBEsol": 0.69, "LDA": 0.71, "HSE06": 0.56}, "d33_pm_per_V": {"r²SCAN+rVV10": -2.0, "r²SCAN": -1.4, "PBEsol": -1.8, "LDA": -2.5, "HSE06": -1.3}, "d31_pm_per_V": {"r²SCAN+rVV10": -2.4, "r²SCAN": -3.6, "PBEsol": -2.4, "LDA": -1.1, "HSE06": -3.9}, "d32_pm_per_V": {"r²SCAN+rVV10": -2.4, "r²SCAN": -2.3, "PBEsol": -2.4, "LDA": -2.3, "HSE06": -2.0}, "d15_pm_per_V": {"r²SCAN+rVV10": -2.6, "r²SCAN": -3.4, "PBEsol": -2.8, "LDA": -1.8, "HSE06": -3.6}, "d24_pm_per_V": {"r²SCAN+rVV10": 7.1, "r²SCAN": 7.2, "PBEsol": 8.2, "LDA": 7.9, "HSE06": 6.0}, "d33f_pm_per_V": {"r²SCAN+rVV10": -3.47, "r²SCAN": -3.1, "PBEsol": -3.4, "LDA": -3.71, "HSE06": -2.99}, "C11_C22_C33_GPa": {"r²SCAN+rVV10": [396, 403, 396], "r²SCAN": [374, 401, 399], "PBEsol": [381, 387, 382], "LDA": [418, 406, 395], "HSE06": [370, 412, 409]}, "C23_C13_C12_GPa": {"r²SCAN+rVV10": [133, 116, 153], "r²SCAN": [131, 108, 142], "PBEsol": [130, 116, 150], "LDA": [139, 133, 169], "HSE06": [133, 105, 141]}, "C44_C55_C66_GPa": {"r²SCAN+rVV10": [92, 93, 132], "r²SCAN": [90, 88, 126], "PBEsol": [85, 87, 125], "LDA": [90, 96, 135], "HSE06": [93, 87, 127]}, "Hill_bulk_and_shear_moduli_GPa": {"r²SCAN+rVV10": [222, 114], "r²SCAN": [215, 111], "PBEsol": [216, 108], "LDA": [233, 114], "HSE06": [216, 113]}, "gap_eV": {"r²SCAN+rVV10": 4.3, "r²SCAN": 4.32, "PBEsol": 3.81, "LDA": 3.79, "HSE06": 5.39}, "lattice_constants_A": {"r²SCAN+rVV10": [5.251, 5.044, 5.071], "r²SCAN": [5.267, 5.055, 5.087], "PBEsol": [5.243, 5.038, 5.064], "LDA": [5.198, 5.001, 5.022], "HSE06": [5.257, 5.05, 5.08]}, "what_explains_them_in_r²SCAN+rVV10": {"volume_per_cation_site_A3": 33.58, "density_g_per_cm3": 8.253, "by_element": {"Hf": {"coordination": 6.8, "bond_A": 2.135, "bader_charge_e": 2.73, "mean_born_charge_e": 5.23, "shift_against_O_pm_per_MV_per_cm": 0.74, "shift_against_O_pm_per_percent_of_strain": -1.0}, "Zr": {"coordination": 6.7, "bond_A": 2.145, "bader_charge_e": 2.69, "mean_born_charge_e": 5.31, "shift_against_O_pm_per_MV_per_cm": 0.8, "shift_against_O_pm_per_percent_of_strain": -1.07}, "O": {"coordination": 3.4, "bond_A": 2.138, "bader_charge_e": -1.36, "mean_born_charge_e": -2.64}, "N": {"coordination": 3.9, "bond_A": 2.113, "bader_charge_e": -1.69, "mean_born_charge_e": -3.18, "shift_against_O_pm_per_MV_per_cm": 0.43, "shift_against_O_pm_per_percent_of_strain": -0.81}, "F": {"coordination": 3.0, "bond_A": 2.252, "bader_charge_e": -0.82, "mean_born_charge_e": -1.61, "shift_against_O_pm_per_MV_per_cm": -0.59, "shift_against_O_pm_per_percent_of_strain": 0.92}}, "largest_shear_stress_that_the_held_shape_leaves_GPa": 0.5, "anions'_mean_polar_shift_A": 0.285, "vacancies'_and_guest_anions'_sites": [{"what": "N", "bonded_sites": ["Hf", "Hf", "Zr", "Zr"]}, {"what": "F", "bonded_sites": ["Hf", "Zr", "Zr"]}], "effective_polar_frequency_per_cm": 311, "ions'_part_of_the_permittivity_33": {"linear": 19.0, "between fields of ±1 MV/cm": 19.0}, "with_the_ions_clamped": {"e33_C_per_m2": 0.62, "C33_GPa": 439}, "ions'_part_of_e33_C_per_m2": {"linear": -2.0, "between strains of ±0.5%": -2.0}}}, "tetragonal (P4₂/nmc)": {"mean_static_permittivity": {"r²SCAN+rVV10": 61.6, "r²SCAN": 36.8, "PBEsol": 69.1, "LDA": 47.9, "HSE06": 26.6}, "static_permittivity's_principal_values": {"r²SCAN+rVV10": [18.5, 70.5, 95.7], "r²SCAN": [19.0, 38.3, 53.0], "PBEsol": [19.8, 74.4, 113.1], "LDA": [19.9, 59.4, 64.4], "HSE06": [18.8, 26.2, 34.9]}, "mean_optical_permittivity": {"r²SCAN+rVV10": 4.94, "r²SCAN": 4.88, "PBEsol": 5.39, "LDA": 5.42, "HSE06": 4.53}, "Hill_bulk_and_shear_moduli_GPa": {"r²SCAN+rVV10": [188, 57]}, "gap_eV": {"r²SCAN+rVV10": 4.35, "r²SCAN": 4.36, "PBEsol": 3.84, "LDA": 3.76, "HSE06": 5.48}, "lattice_constants_A": {"r²SCAN+rVV10": [5.194, 5.072, 5.071], "r²SCAN": [5.23, 5.103, 5.087], "PBEsol": [5.18, 5.065, 5.064], "LDA": [5.111, 5.024, 5.023], "HSE06": [5.24, 5.092, 5.094]}, "share_of_Hf_and_Zr_with_eight_bonds_of_those_that_vacancies_allow": {"r²SCAN+rVV10": 0.94, "r²SCAN": 0.5, "PBEsol": 0.94, "LDA": 1.0, "HSE06": 0.09}, "what_explains_them_in_r²SCAN+rVV10": {"volume_per_cation_site_A3": 33.4, "density_g_per_cm3": 8.297, "by_element": {"Hf": {"coordination": 6.6, "bond_A": 2.136, "bader_charge_e": 2.73, "mean_born_charge_e": 5.28, "shift_against_O_pm_per_MV_per_cm": 3.55}, "Zr": {"coordination": 6.6, "bond_A": 2.153, "bader_charge_e": 2.69, "mean_born_charge_e": 5.39, "shift_against_O_pm_per_MV_per_cm": 2.79}, "O": {"coordination": 3.3, "bond_A": 2.144, "bader_charge_e": -1.36, "mean_born_charge_e": -2.67}, "F": {"coordination": 2.7, "bond_A": 2.227, "bader_charge_e": -0.82, "mean_born_charge_e": -1.65, "shift_against_O_pm_per_MV_per_cm": -2.36}, "N": {"coordination": 3.9, "bond_A": 2.11, "bader_charge_e": -1.74, "mean_born_charge_e": -3.27, "shift_against_O_pm_per_MV_per_cm": 3.88}}, "anions'_mean_tetragonal_shift_along_a_b_c_A": [0.27, 0.01, 0.0], "vacancies'_and_guest_anions'_sites": [{"what": "F", "bonded_sites": ["Hf", "Hf", "Hf", "Zr"]}, {"what": "N", "bonded_sites": ["Hf", "Hf", "Hf", "Zr"]}], "effective_polar_frequency_per_cm": 175, "ions'_part_of_the_permittivity_33": {"linear": 76.4, "between fields of ±1 MV/cm": 75.6}}}, "monoclinic (P2₁/c)": {"mean_static_permittivity": {"r²SCAN+rVV10": 18.3, "r²SCAN": 18.7, "PBEsol": 19.2, "LDA": 18.3, "HSE06": 18.0}, "static_permittivity's_principal_values": {"r²SCAN+rVV10": [15.2, 19.2, 20.6], "r²SCAN": [15.6, 19.5, 21.0], "PBEsol": [16.0, 20.0, 21.7], "LDA": [15.1, 19.1, 20.7], "HSE06": [15.3, 18.6, 20.0]}, "mean_optical_permittivity": {"r²SCAN+rVV10": 4.75, "r²SCAN": 4.71, "PBEsol": 5.14, "LDA": 5.15, "HSE06": 4.4}, "Hill_bulk_and_shear_moduli_GPa": {"r²SCAN+rVV10": [188, 98]}, "gap_eV": {"r²SCAN+rVV10": 4.06, "r²SCAN": 4.1, "PBEsol": 3.58, "LDA": 3.52, "HSE06": 5.17}, "lattice_constants_A": {"r²SCAN+rVV10": [5.286, 5.119, 5.205], "r²SCAN": [5.319, 5.143, 5.201], "PBEsol": [5.294, 5.123, 5.189], "LDA": [5.237, 5.076, 5.158], "HSE06": [5.316, 5.146, 5.186]}, "what_explains_them_in_r²SCAN+rVV10": {"angles_deg": [90.0, 90.0, 99.3], "volume_per_cation_site_A3": 34.74, "density_g_per_cm3": 7.976, "by_element": {"Hf": {"coordination": 6.7, "bond_A": 2.13, "bader_charge_e": 2.72, "mean_born_charge_e": 5.16, "shift_against_O_pm_per_MV_per_cm": 0.52}, "Zr": {"coordination": 6.7, "bond_A": 2.14, "bader_charge_e": 2.68, "mean_born_charge_e": 5.24, "shift_against_O_pm_per_MV_per_cm": 0.53}, "O": {"coordination": 3.4, "bond_A": 2.135, "bader_charge_e": -1.35, "mean_born_charge_e": -2.61}, "N": {"coordination": 3.9, "bond_A": 2.119, "bader_charge_e": -1.71, "mean_born_charge_e": -3.16, "shift_against_O_pm_per_MV_per_cm": 0.13}, "F": {"coordination": 2.9, "bond_A": 2.214, "bader_charge_e": -0.81, "mean_born_charge_e": -1.6, "shift_against_O_pm_per_MV_per_cm": -0.08}}, "largest_shear_stress_that_the_held_shape_leaves_GPa": 0.4, "vacancies'_and_guest_anions'_sites": [{"what": "N", "bonded_sites": ["Hf", "Hf", "Zr", "Zr"]}, {"what": "F", "bonded_sites": ["Hf", "Zr", "Zr"]}], "effective_polar_frequency_per_cm": 350, "ions'_part_of_the_permittivity_33": {"linear": 14.3, "between fields of ±1 MV/cm": 14.4}}}}, "changes": {"from": "Hf0.5Zr0.5O2, stress-free", "the polar phase's mean static permittivity": {"r²SCAN+rVV10": -0.3, "r²SCAN": -0.2, "PBEsol": -0.2, "LDA": -0.2, "HSE06": -0.3, "methods_agree_on_the_sign": "too close to tell"}, "the polar phase's e33, in C/m²": {"r²SCAN+rVV10": 0.14, "r²SCAN": 0.13, "PBEsol": 0.14, "LDA": 0.15, "HSE06": 0.13, "methods_agree_on_the_sign": "yes"}, "the polar phase's d33 with its plane clamped, in pm/V": {"r²SCAN+rVV10": 0.41, "r²SCAN": 0.38, "PBEsol": 0.42, "LDA": 0.45, "HSE06": 0.33, "methods_agree_on_the_sign": "yes"}, "the tetragonal phase's mean static permittivity": {"r²SCAN+rVV10": 1.4, "r²SCAN": -40.5, "PBEsol": 5.7, "LDA": 1.7, "HSE06": -36.3, "methods_agree_on_the_sign": "no"}, "the monoclinic phase's mean static permittivity": {"r²SCAN+rVV10": -0.2, "r²SCAN": -0.1, "PBEsol": -0.2, "LDA": -0.2, "HSE06": -0.1, "methods_agree_on_the_sign": "too close to tell"}}, "r²SCAN+rVV10_structure_of_the_polar_phase": {"cell_A": [[10.501, 0.0, 0.0], [0.0, 10.088, 0.0], [0.0, 0.0, 10.143]], "fractional_positions": {"Hf": "0.9824 0.9877 0.0008; 0.9837 0.9908 0.5008; 0.0157 0.7603 0.2496; 0.9840 0.4922 0.4982; 0.0159 0.2584 0.7504; 0.7334 0.7580 0.5019; 0.7364 0.2648 0.5083; 0.5165 0.7592 0.7502; 0.5162 0.7587 0.2503; 0.4842 0.4936 0.9989; 0.4833 0.4921 0.4985; 0.5151 0.2602 0.7502; 0.2667 0.9897 0.2501; 0.2344 0.7590 0.0001; 0.2341 0.7594 0.5000; 0.2325 0.2572 0.9987", "Zr": "0.0155 0.7592 0.7495; 0.9855 0.4911 0.0015; 0.0154 0.2549 0.2492; 0.7657 0.9931 0.7498; 0.7756 0.9743 0.2437; 0.7368 0.7601 0.0019; 0.7662 0.4939 0.7524; 0.7655 0.4922 0.2496; 0.7350 0.2594 0.9999; 0.4845 0.9914 0.0009; 0.4856 0.9910 0.5013; 0.5068 0.2628 0.2459; 0.2657 0.9911 0.7506; 0.2659 0.4921 0.7495; 0.2628 0.4944 0.2489; 0.2329 0.2579 0.5002", "O": "0.8668 0.8571 0.8715; 0.8828 0.8568 0.6243; 0.8716 0.8493 0.3802; 0.9352 0.5901 0.8192; 0.8176 0.5894 0.5678; 0.9359 0.5874 0.3169; 0.8144 0.5843 0.0650; 0.8676 0.3550 0.8739; 0.8832 0.3549 0.6247; 0.8627 0.3541 0.3760; 0.8840 0.3547 0.1257; 0.9331 0.0912 0.8194; 0.8156 0.0912 0.5669; 0.9308 0.0889 0.3230; 0.8180 0.0932 0.0715; 0.6164 0.8950 0.8745; 0.6329 0.8931 0.6251; 0.6200 0.8938 0.3750; 0.6294 0.8944 0.1250; 0.6841 0.6624 0.8158; 0.5663 0.6594 0.5691; 0.6840 0.6601 0.3213; 0.5670 0.6589 0.0721; 0.6152 0.3958 0.8752; 0.6334 0.3962 0.6262; 0.6147 0.3864 0.3764; 0.6318 0.3939 0.1258; 0.6825 0.1629 0.8176; 0.5685 0.1615 0.5676; 0.5675 0.1600 0.0720; 0.3672 0.8547 0.8750; 0.3832 0.8536 0.6250; 0.3680 0.8551 0.3747; 0.3830 0.8541 0.1254; 0.4352 0.5903 0.8196; 0.3172 0.5898 0.5672; 0.4363 0.5885 0.3182; 0.3175 0.5902 0.0674; 0.3668 0.3547 0.8740; 0.3850 0.3557 0.6232; 0.3632 0.3577 0.3732; 0.3824 0.3568 0.1219; 0.4341 0.0908 0.8181; 0.3171 0.0891 0.5684; 0.4382 0.0896 0.3182; 0.3175 0.0913 0.0714; 0.1168 0.8937 0.8761; 0.1333 0.8943 0.6242; 0.1181 0.8968 0.3751; 0.1368 0.8938 0.1252; 0.1849 0.6607 0.8196; 0.0676 0.6596 0.5674; 0.1866 0.6621 0.3209; 0.0704 0.6573 0.0716; 0.1166 0.3930 0.8743; 0.1319 0.3949 0.6241; 0.1135 0.3932 0.3742; 0.1348 0.3915 0.1240; 0.1836 0.1607 0.8190; 0.0659 0.1591 0.5711; 0.1850 0.1585 0.3191; 0.0678 0.1577 0.0692", "N": "0.8834 0.8522 0.1247", "F": "0.6864 0.1597 0.3190"}}, "notes_on_the_results": {"doubts": ["In r²SCAN and HSE06 the tetragonal cell has distorted with the cell's own period, and only 9 to 50% of the Hf and Zr that could have eight bonds keep them. That can halve its permittivity. The other methods are in a less distorted form.", "The methods disagree widely on the tetragonal phase's mean static permittivity: from 26.6 to 69.1."]}, "run_times": ["one phase's search with PET-MAD, and its r²SCAN+rVV10 relaxations in our DFT code, 6 runs (96 atoms): 468 to 3,521 s each on 8 vCPUs (AMD EPYC, Intel Xeon).", "r²SCAN+rVV10 relaxations and responses to fields and strains, for 3 phases, in our DFT code (96 atoms): 4,958 s on 16 vCPUs (Intel Xeon).", "the phases relaxed again in r²SCAN, in our DFT code, with steps from PET-MAD (96 atoms): 366 s on 8 vCPUs (Intel Xeon).", "r²SCAN relaxations and responses to fields and strains, for 3 phases, in our DFT code (96 atoms): 3,078 s on 16 vCPUs (Intel Xeon).", "the phases relaxed again in PBEsol, in our DFT code, with steps from PET-MAD (96 atoms): 138 s on 8 vCPUs (AMD EPYC).", "PBEsol relaxations and responses to fields and strains, for 3 phases, in our DFT code (96 atoms): 1,180 s on 16 vCPUs (AMD EPYC).", "the phases relaxed again in LDA, in our DFT code, with steps from PET-MAD (96 atoms): 212 s on 8 vCPUs (Intel Xeon).", "LDA relaxations and responses to fields and strains, for 3 phases, in our DFT code (96 atoms): 1,201 s on 16 vCPUs (AMD EPYC).", "HSE06 relaxations and responses to fields and strains, for 3 phases, in our DFT code (96 atoms): 458 s on one H100."]}